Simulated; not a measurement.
{"formula": "AgCrOF4", "space_group": "P-1", "property": "phonon spectrum", "method": {"name": "harmonic phonons by finite displacements in r²SCAN+U", "program": "Our DFT code for the forces and phonopy 4.13 for the interpolation, with our own scripts for the force constants and sums", "known_error": "In our tests of r²SCAN, 11 of 136 crystals with a measured structure had an imaginary mode, and in 7 crystals whose lowest mode was at 20i to 73i cm⁻¹, VASP's lay within 9 cm⁻¹ of it."}, "notes": ["The electrons are smeared by 0.15 eV, which weakens any anomaly that comes from the Fermi surface.", "The forces are those of its calculated ferrimagnetic order at 0 K.", "r²SCAN can invent an imaginary mode in a magnetic metal: in our test it gave a stable ferromagnet (hcp Co) a large one, in two programs.", "The k-points can move a metal's low modes far: in our tests a denser mesh raised one by half in one metal, and made a large imaginary one real in another.", "Wavevectors q are in the reciprocal axes of the conventional cell.", "The remaining notes are on the crystal's structure and ground state.", "r²SCAN+U can choose the wrong magnetic order, or give one to a crystal that really has none."], "caution": "Some of these results are doubtful; see the notes after them.", "structure": {"cell": {"a": 3.562, "b": 5.16, "c": 5.405, "alpha": 78.73, "beta": 76.14, "gamma": 69.4}, "sites": [["Ag", "1a", 0, 0, 0], ["Cr", "1h", 0.5, 0.5, 0.5], ["O", "1g", 0, 0.5, 0.5], ["F", "2i", 0.2801, 0.8305, 0.6534], ["F", "2i", 0.5177, 0.7135, 0.1706]], "relaxed_in": "r²SCAN+U (U = 1 eV on Cr)", "starting_structure": "a calculated one, made by putting other elements into a structure from the Materials Project or the Crystallography Open Database and relaxing it with the learned potential PET-OMat"}, "values": {"has_imaginary_modes": null, "highest_frequency_cm-1": 538, "optical_frequencies_at_gamma_cm-1": [93, 138, 158, 165, 183, 204, 212, 253, 293, 316, 322, 416, 428, 442, 469, 470, 519, 528], "frequencies_at_zone_boundary_cm-1": {"q = (0, 0, 1/2)": [48, 71, 88, 101, 113, 130, 146, 184, 208, 223, 258, 264, 301, 324, 409, 434, 454, 456, 476, 523, 528], "q = (1/2, 0, 1/2)": [58, 81, 88, 99, 136, 158, 159, 196, 200, 266, 268, 293, 340, 370, 381, 388, 402, 469, 474, 482, 518], "q = (0, 1/2, 1/2)": [59, 65, 72, 104, 138, 156, 163, 170, 176, 226, 238, 260, 317, 335, 411, 422, 460, 480, 483, 522, 538], "q = (1/2, 1/2, 1/2)": [62, 83, 100, 124, 133, 169, 170, 182, 236, 251, 274, 288, 304, 321, 381, 395, 420, 456, 464, 473, 526], "q = (1/2, 1/2, 0)": [63, 73, 75, 98, 136, 159, 166, 189, 207, 254, 274, 280, 342, 373, 380, 386, 416, 466, 472, 476, 516], "q = (1/2, 0, 0)": [67, 74, 83, 120, 120, 159, 186, 190, 240, 242, 281, 298, 305, 320, 382, 393, 411, 456, 464, 477, 526], "q = (0, 1/2, 0)": [70, 74, 78, 105, 117, 126, 170, 175, 207, 216, 257, 280, 285, 314, 412, 424, 451, 455, 487, 522, 529]}, "dispersion_cm-1": {"(ζ, 0, 0)": {"ζ = 0": [0, 0, 0, 93, 138, 158, 165, 183, 204, 212, 253, 293, 316, 322, 416, 428, 442, 469, 470, 519, 528], "ζ = 1/8*": [19, 34, 61, 98, 142, 147, 178, 192, 210, 229, 248, 289, 325, 332, 409, 428, 434, 458, 477, 500, 525], "ζ = 1/4*": [39, 65, 100, 105, 130, 141, 152, 204, 220, 231, 276, 310, 326, 370, 397, 413, 423, 442, 455, 476, 525], "ζ = 3/8*": [62, 74, 91, 119, 126, 138, 168, 201, 229, 233, 277, 309, 324, 354, 391, 393, 415, 444, 459, 469, 526], "ζ = 1/2": [67, 74, 83, 120, 120, 159, 186, 190, 240, 242, 281, 298, 305, 320, 382, 393, 411, 456, 464, 477, 526]}, "(0, ζ, 0)": {"ζ = 0": [0, 0, 0, 93, 138, 158, 165, 183, 204, 212, 253, 293, 316, 322, 416, 428, 442, 469, 470, 519, 528], "ζ = 1/8*": [21, 23, 32, 94, 138, 148, 170, 186, 203, 212, 254, 290, 315, 319, 416, 430, 442, 461, 477, 520, 528], "ζ = 1/4*": [41, 44, 64, 94, 130, 145, 164, 190, 205, 210, 256, 284, 305, 316, 414, 432, 437, 461, 481, 521, 530], "ζ = 3/8*": [58, 63, 87, 92, 118, 140, 162, 183, 208, 213, 257, 280, 292, 314, 412, 426, 444, 460, 485, 522, 530], "ζ = 1/2": [70, 74, 78, 105, 117, 126, 170, 175, 207, 216, 257, 280, 285, 314, 412, 424, 451, 455, 487, 522, 529]}, "(0, 0, ζ)": {"ζ = 0": [0, 0, 0, 93, 138, 158, 165, 183, 204, 212, 253, 293, 316, 322, 416, 428, 442, 469, 470, 519, 528], "ζ = 1/8*": [15, 28, 30, 91, 136, 159, 162, 181, 204, 215, 255, 288, 315, 322, 413, 434, 442, 462, 474, 520, 528], "ζ = 1/4*": [29, 54, 58, 85, 131, 153, 157, 179, 205, 219, 257, 278, 309, 323, 410, 438, 445, 457, 475, 521, 528], "ζ = 3/8*": [41, 76, 78, 83, 124, 140, 149, 182, 207, 222, 258, 268, 303, 324, 409, 435, 452, 455, 476, 522, 528], "ζ = 1/2": [48, 71, 88, 101, 113, 130, 146, 184, 208, 223, 258, 264, 301, 324, 409, 434, 454, 456, 476, 523, 528]}}, "density_of_states": {"bin_width_cm-1": 40, "percent_of_modes": [2, 7, 9, 10, 10, 6, 7, 8, 5, 5, 10, 11, 4, 4], "percent_imaginary": 0.7}, "mean_frequency_cm-1": null, "zero_point_energy_meV_per_atom": null, "vibrational_entropy_J_per_K_mol_atoms": null, "isochoric_heat_capacity_J_per_K_mol_atoms": null}, "ground_state": {"method": "r²SCAN+U", "program": "our DFT code", "energy_above_hull_meV_per_atom": 131, "magnetic_order": "ferrimagnetic"}, "notes_on_the_results": {"notes": ["The force constants are from frozen waves at 8 distinct wavevectors, on a superlattice that is at least 7 Å across. The softest waves were calculated again with more k-points. 2 further waves were calculated apart, and the interpolation doesn't use them.", "It isn't settled whether any mode is imaginary. Although no mode is imaginary at the wavevectors that were calculated, the interpolation makes 0.7% of the modes between them imaginary, down to 54i cm⁻¹. Calculated directly at q = (1/4, 1/2, −1/4), where it gave 51i, the lowest mode is 39 cm⁻¹. At its other dips, calculated directly, the lowest mode is 43 cm⁻¹ at q = (1/4, 0, 1/4) and 32 cm⁻¹ at q = (0, 1/5, −1/5). The interpolation dips at q = (1/4, 1/4, 0) too, where there is no direct result.", "The zone's boundary is listed only where a wave doubles the cell. The softest mode there has 55% of its kinetic energy on F, 33% on Cr and 12% on O, and moves the atoms mostly along a. F moves furthest.", "The sums over the modes don't count as values, since they need every mode to be real, which is in doubt. With every imaginary mode, which is 0.7% of all, taken as a real one of the same size, the sums over the zone give a mean frequency of 276 cm⁻¹, a zero-point energy of 51.3 meV per atom, and at 298 K an entropy of 25.1 and a heat capacity of 21.0 J/(K·mol of atoms).", "It's calculated as a metal, without LO–TO splitting, so if the real crystal has a gap, the top of each band of modes may be too low.", "The dispersion's lines are in the reciprocal axes of the conventional cell, and run from Γ up to the wave that doubles the primitive cell. A point with * is interpolated, which is least sure for the lowest branches, and can make a real mode imaginary. On a superlattice under 10 Å across, a low mode with * can be off by half or more, as one was in our test of HfVGe. Here the interpolation may well make the lowest modes too soft.", "The remaining notes are on the crystal's structure and ground state.", "The crystal comes out as a metal with its U, which suits insulators: a U favours moments, and an order of charges or orbitals that would open a gap can be missed."]}, "run_times": {"this_property": ["Our DFT code, r²SCAN+U single point, 179 runs (spin-polarised): from 24 s (7 atoms, 1,120 k-points) to 4.0 min (35 atoms, 224 k-points) on 16 vCPUs (AMD EPYC), summing to 4.9 h.", "phonopy, phonon spectrum and thermal properties from given force constants (7 atoms): 2 s on 4 vCPUs (AMD EPYC).", "phonopy, phonon density of states from given force constants (7 atoms): 2 s on 4 vCPUs (AMD EPYC).", "phonopy, phonon dispersion from given force constants (7 atoms): 1 s on 4 vCPUs (AMD EPYC).", "Together these used 78 vCPU-hours."]}}